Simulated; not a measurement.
{"formula": "PbTi3O7", "space_group": "P2_1/m", "property": "surface energy and band edges", "of": {"face": "(1 0 1)", "termination": "O, with Ti at 0.87 Å beneath it as cut"}, "method": {"name": "r²SCAN on a slab, with HSE06 for the band edges that are marked so", "program": "dft", "known_error": "In our tests on ten faces, ionisation energies were on average 0.4 eV off in HSE06 and 0.8 in r²SCAN, and up to 1.1 and 1.7 too low (MgO), and seven faces' affinities 0.3 and 0.4 eV off on average, and up to 0.9 and 1.2; the surface energy is untested."}, "notes": ["The cut isn't flat, but goes round some atoms.", "The cut breaks 11.8 Ti–O (2.04 to 2.30 Å) and 3.9 Pb–O (2.34 Å) bonds per nm², for the two new faces together.", "The slab is bare and stoichiometric. A learned potential (PET-OMat) chose its cut and starting positions, from which r²SCAN relaxed it, with its middle held. A reconstruction may have been missed.", "The values leave out spin–orbit coupling.", "The remaining notes are on the crystal's structure and ground state.", "The gap in r²SCAN is typically 20 to 30% too narrow, by our tests."], "structure": {"cell": {"a": 6.607, "b": 3.805, "c": 10.757, "beta": 98.2}, "sites": [["Pb", "2e", 0.0042, 0.25, 0.1503], ["Ti", "2e", 0.2538, 0.25, 0.6553], ["Ti", "2e", 0.5517, 0.25, 0.8986], ["Ti", "2e", 0.6942, 0.25, 0.5653], ["O", "2e", 0.2504, 0.25, 0.8237], ["O", "2e", 0.3556, 0.25, 0.4787], ["O", "2e", 0.4741, 0.25, 0.0732], ["O", "2e", 0.566, 0.25, 0.7143], ["O", "2e", 0.7443, 0.25, 0.383], ["O", "2e", 0.8324, 0.25, 0.9443], ["O", "2e", 0.9553, 0.25, 0.629]], "relaxed_in": "r²SCAN", "starting_structure": "a calculated one from the Materials Project", "slab": {"atoms": 66, "thickness_A": 15.7, "surface_cell": {"a": 3.81, "b": 13.4, "gamma": 90.0}}}, "values": {"surface_energy_J_per_m2": 0.74, "ionisation_energy_eV": 6.34, "electron_affinity_eV": 3.98, "ionisation_energy_hse06_eV": 6.81, "electron_affinity_hse06_eV": 3.5, "gap_at_face_eV": 2.36, "tensile_surface_stress_averaged_over_directions_N_per_m": 2.2, "outer_atoms_move_out_from_slab_middle_A": {"O": 0.11}}, "ground_state": {"method": "r²SCAN", "program": "dft", "energy_above_hull_meV_per_atom": 0, "magnetic_order": "none"}, "run_times": {"this_property": ["The learned potential PET-OMat, first guess at the structure, which DFT may not use (22 atoms): 12 s on 4 vCPUs (AMD EPYC).", "The learned potential PET-OMat, screening and relaxations of candidate slabs, 4 runs: from 69 s (at most 128 atoms, 1 face) to 6.1 min (at most 128 atoms, 14 faces) on 16 vCPUs, summing to 14 min.", "r²SCAN relaxation in a fixed cell, 6 runs (cell with vacuum): from 55 s (44 atoms, 9 k-points, 5 steps) to 10 min (88 atoms, 9 k-points, 9 steps) on 16 vCPUs, summing to 30 min.", "r²SCAN single point, 9 runs: from 11 s (44 atoms, 24 k-points) to 4.6 min (132 atoms, 6 k-points, cell with vacuum) on 16 vCPUs, summing to 9.2 min.", "r²SCAN single point, 3 runs: from 11 s (22 atoms, 60 k-points) to 29 s (44 atoms, 4 k-points, cell with vacuum) on 4 vCPUs (AMD EPYC), summing to 63 s.", "r²SCAN single point with band energies, 3 runs (cell with vacuum): from 1.8 min (66 atoms, 12 k-points, bands at 21 k-points) to 8.9 min (132 atoms, 6 k-points, bands at 17 k-points) on 16 vCPUs, summing to 13 min.", "r²SCAN single point with band energies, 2 runs (22 atoms, bands at 1 k-point): 8 s (30 k-points) and 9 s (36 k-points) on 4 vCPUs (AMD EPYC).", "HSE06 single point with band energies (22 atoms, 36 k-points, bands at 5 k-points): 1.8 min on 16 vCPUs (AMD EPYC).", "HSE06 single point, 2 runs (44 atoms, 4 k-points, cell with vacuum): 4.7 to 8.5 min each on 16 vCPUs (AMD EPYC).", "HSE06 single point (88 atoms, 4 k-points, cell with vacuum): 94 min on 32 vCPUs (AMD EPYC).", "Together these used 72 vCPU-hours.", "These runs were for 3 cuts of its faces together."]}}